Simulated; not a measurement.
{"formula": "MnRhGe", "space_group": "Ima2", "property": "surface energy and work function", "of": {"face": "(1 1 0)", "terminations": ["Rh, with Mn at 0.20 Å beneath it as cut", "Mn, with Rh at 0.75 Å beneath it as cut"]}, "method": {"name": "r²SCAN on a slab", "program": "dft", "known_error": "In our r²SCAN tests on four faces of Fe and Ni, work functions were 0.25 to 1.0 eV too low, and Fe's mean surface energy matched measurement; other magnets' are untested."}, "notes": ["The slab was started in the crystal's magnetic order, and no other was tried at the face.", "The surface stress is rough: in our test on one face of a metal, it went from 0.8 to 1.9 N/m with the mesh and the thickness.", "The moments are sizes, for each element's outermost atoms, however deep those lie. Each is within a sphere whose radius is about 0.4 of its atom's shortest bond, so a change in that bond at the face changes the value by that alone.", "The cut breaks 16.0 Mn–Rh (2.84 to 3.03 Å), 13.7 Mn–Ge (2.63 to 2.67 Å), 9.1 Rh–Ge (2.47 to 2.48 Å), 4.6 Mn–Mn (3.22 Å) and 4.6 Rh–Rh (2.92 to 2.93 Å) bonds per nm², for the two new faces together.", "The slab's two sides differ, so its energy and stress are their means, and any pair of numbers is in the order of the terminations.", "The slab is bare and stoichiometric. A learned potential (PET-OMat) chose its cut and starting positions, from which r²SCAN relaxed it, with its middle held. A reconstruction may have been missed, and no other thickness was tried.", "The remaining notes are on the crystal's structure and ground state.", "r²SCAN can give a metal moments that are too large, or that the real one lacks, and can choose the wrong order.", "r²SCAN's large moments on Mn made several metals' volumes over 5% too large in our tests."], "structure": {"cell": {"a": 7.172, "b": 11.254, "c": 6.553}, "sites": [["Mn", "4b", 0.25, 0.0072, 0], ["Mn", "4b", 0.25, 0.2163, 0.3717], ["Mn", "4b", 0.25, 0.6935, 0.8926], ["Rh", "4a", 0, 0, 0.3358], ["Rh", "8c", 0.0301, 0.6281, 0.223], ["Ge", "4b", 0.25, 0.0245, 0.5943], ["Ge", "8c", 0.0043, 0.6672, 0.5917]], "relaxed_in": "r²SCAN", "starting_structure": "a measured one from the Crystallography Open Database", "slab": {"atoms": 36, "thickness_A": 12.1, "surface_cell": {"a": 6.55, "b": 7.43, "gamma": 63.8}}}, "values": {"mean_surface_energy_J_per_m2": 1.56, "work_function_eV": [4.35, 4.15], "mean_tensile_surface_stress_averaged_over_directions_N_per_m": 0.1, "outer_atoms_move_out_from_slab_middle_A": [{"Rh": -0.44}, {"Mn": -0.44}], "moment_within_spheres_of_topmost_atoms_μB": [{"Mn": 3.94}, {"Mn": 3.86}], "their_moment_within_spheres_in_the_crystal_μB": [{"Mn": 3.81}, {"Mn": 3.81}]}, "ground_state": {"method": "r²SCAN", "program": "dft", "energy_above_hull_meV_per_atom": 0, "magnetic_order": "ferromagnetic"}, "notes_on_the_results": {"notes": ["Another cut of this face gives 1.56 J/m²."]}, "run_times": {"this_property": ["The learned potential PET-OMat, first guess at the structure, which DFT may not use (18 atoms): 7 s on 4 vCPUs (Intel Xeon).", "The learned potential PET-OMat, screening and relaxations of candidate slabs, 4 runs (at most 96 atoms): from 54 s (1 face) to 3.5 min (13 faces) on 16 vCPUs (AMD EPYC), summing to 8.5 min.", "r²SCAN relaxation in a fixed cell, 5 runs (spin-polarised, cell with vacuum): from 3.0 min (36 atoms, 30 k-points, 5 steps) to 9.0 min (72 atoms, 15 k-points, 6 steps) on 16 vCPUs (AMD EPYC), summing to 28 min.", "r²SCAN single point, 10 runs (spin-polarised): from 2.4 min (36 atoms, 64 k-points, cell with vacuum) to 12 min (36 atoms, 495 k-points) on 16 vCPUs (AMD EPYC), summing to 62 min.", "Together these used 26 vCPU-hours.", "These runs were for 5 cuts of its faces together."]}}